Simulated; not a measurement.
{"formula": "KNaPb2As2", "space_group": "P3m1", "property": "relaxed structure and formation energy", "method": {"name": "r²SCAN+rVV10", "program": "our DFT code"}, "notes": ["A learned potential took the relaxation's first steps, and DFT finished it. No distortion of lower symmetry was looked for, except any that an order of spins or orbitals brings, so the crystal may be unstable against one.", "The values with spin–orbit coupling rest on a further run, with no atom moved. All the others leave it out. In our tests on six compounds, our DFT code and VASP differed by 0.01 eV per atom on average in the coupling's effect on the formation energy.", "The hull is built from a list of measured and predicted phases of these elements, in the same method. Most of those were relaxed by a learned potential and then loosely by DFT, which in a few left the potential's cell as it was.", "Without spin–orbit coupling, which lowers free atoms of Tl, Pb, Bi and Po, the cohesive energy is too high.", "A label such as Pb1 counts that element's sites, in the structure's order.", "The formation energy is relative to bcc K, bcc Na, fcc Pb and grey As.", "Our list of phases has no other structure of this formula, so none was compared.", "Its two gaps alone don't show whether spin–orbit coupling has inverted the bands.", "Without spin–orbit coupling, the gap in r²SCAN+rVV10 of a compound of Pb, Bi or Po can be far wider than the real one, as it is in PbTe and Bi₂Te₃.", "With spin–orbit coupling a gap in r²SCAN+rVV10 is usually too narrow, unless the bands are inverted, so it needn't be nearer the real one than the gap without."], "caution": "Some of these results are doubtful; see the notes after them.", "values": {"formation_energy_eV_per_atom": -0.41, "energy_above_hull_meV_per_atom": 2, "cohesive_energy_eV_per_atom": 2.81, "band_gap_eV": 0.47, "gap_is_direct": false, "least_direct_gap_eV": 0.7, "density_g_per_cm3": 5.75, "volume_Å3_per_atom": 30.16, "magnetic_order": "none", "formation_energy_with_spin_orbit_eV_per_atom": -0.394, "band_gap_with_spin_orbit_eV": 0.28, "least_direct_gap_with_spin_orbit_eV": 0.38, "dimensions_of_bonding": 3, "is_polar": true, "nearest_neighbours_Å": {"Pb–As": 2.81, "Na–As": 2.97, "K–As": 3.21}, "neighbours": {"K": "3 As at 3.21 Å [KAs₃, with angles of 82°]", "Na": "3 As at 2.97 Å and 3 Pb at 3.38 Å [1 more As at 3.70 Å]", "Pb1": "3 As at 2.81 Å and 3 Na at 3.38 Å", "Pb2": "3 As at 2.82 Å [PbAs₃ trigonal pyramid]", "As1": "3 Pb at 2.82 Å and 3 Na at 2.97 Å [AsPb₃Na₃ octahedron, angles 86 to 98°]", "As2": "3 Pb at 2.81 Å and 3 K at 3.21 Å [AsPb₃K₃ octahedron, angles 82 to 98°]"}, "shortest_distances_of_other_pairs_Å": {"K–Pb": 3.7}, "lowest_mixture_of_other_formulas": [{"formula": "KPbAs", "space_group": "P6_3mc", "share_of_atoms": 0.5, "formation_energy_eV_per_atom": -0.46, "structure_is_by_analogy": true}, {"formula": "NaPbAs", "space_group": "P6_3mc", "share_of_atoms": 0.5, "formation_energy_eV_per_atom": -0.363, "structure_is_from": "Alexandria"}], "energy_above_that_mixture_meV_per_atom": 2}, "structure": {"cell": {"a": 4.234, "c": 11.655}, "sites": [["K", "1a", 0, 0, 0], ["Na", "1b", "1/3", "2/3", 0.4968], ["Pb", "1c", "2/3", "1/3", 0.2971], ["Pb", "1c", "2/3", "1/3", 0.7618], ["As", "1a", 0, 0, 0.642], ["As", "1b", "1/3", "2/3", 0.179]], "relaxed_in": "r²SCAN+rVV10", "before_relaxation": {"source": "a calculated one from the Open Quantum Materials Database", "space_group": "P3m1", "cell": {"a": 4.263, "c": 11.99}, "sites": [["K", "1a", 0, 0, 0], ["Na", "1b", "1/3", "2/3", 0.4984], ["Pb", "1c", "2/3", "1/3", 0.292], ["Pb", "1c", "2/3", "1/3", 0.7599], ["As", "1a", 0, 0, 0.6416], ["As", "1b", "1/3", "2/3", 0.1756]]}}, "notes_on_the_results": {"notes": ["With a gap as narrow as this crystal's, r²SCAN+rVV10 can put the wrong valley lowest, as it does in Ge.", "Through its 3 As, Na shares edges with 3 Pb, and corners with 6 Na (Na–As–Na 91°) and 3 Pb. Through its 3 As, Pb1 shares corners with 6 Pb (Pb–As–Pb 98°). Through its 3 As, Pb2 shares edges with 3 Na, and corners with 3 Na and 6 Pb (Pb–As–Pb 98°). That count leaves out K.", "The strongest bonds, judged by their lengths, form a three-dimensional network only if contacts that aren't among the listed neighbours are counted too, of which the shortest is K–Pb at 3.70 Å.", "No moments survive from a start with parallel spins.", "The band gap is indirect, from a point near k = (0.06, 0.05, 0.01) to a point near k = (0.34, 0, 0.01). The least direct gap lies at a point near k = (0.05, 0, 0). Here k is in the reciprocal axes of the conventional cell."], "on_the_method": {"known_error": "On compounds with a large volume per atom in our tests, it missed measured formation enthalpies by 0.06 eV per atom and volumes by 1.7% on average. Its competing phases and elements may have used any of our builds. Put on one zero, their energies agreed within 0.13 meV per atom in nine of ten, but about one magnetic run in fifty ended in another state."}}, "run_times": {"relaxation_and_ground_state": ["The learned potential PET-MAD, first guess at the structure, which DFT may not use (6 atoms): 14 s on 4 vCPUs (Intel Xeon).", "Our DFT code, r²SCAN+rVV10 single point, 3 runs (6 atoms): from 11 s (72 k-points) to 26 s (54 k-points, spin-polarised) on 4 vCPUs (Intel Xeon), summing to 56 s.", "Our DFT code, r²SCAN+rVV10 relaxation (6 atoms, 144 k-points, 6 steps): 36 s on 4 vCPUs (Intel Xeon).", "Our DFT code, r²SCAN+rVV10 single point with band energies, 5 runs (6 atoms, 144 k-points): from 15 s (bands at 3 k-points) to 40 s (bands at 124 k-points) on 4 vCPUs (Intel Xeon), summing to 2.0 min.", "Our DFT code, r²SCAN+rVV10+SOC single point with band energies, 2 runs (6 atoms, 72 k-points): 10 s (bands at 12 k-points) and 10 s (with a search for the band edges over many further k-points) on 16 vCPUs (Intel Xeon).", "Together these used 20 vCPU-minutes."]}}